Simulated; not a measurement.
{"formula": "NaAgInF6", "space_group": "P4_2nm", "property": "band gap", "method": {"name": "HSE06, without phonons or spin–orbit coupling", "program": "dft", "known_error": "We have no test on such magnets, and in our tests on 44 magnetic insulators of 3d metals HSE06 missed the measured gap by 0.7 eV on average."}, "notes": ["Whether the gap is direct is judged in the zone of the magnetic cell, which is twice as large as the crystal's primitive cell and folds its bands.", "HSE06 with spin–orbit coupling isn't set up here for magnets.", "Spin–orbit coupling, which is left out, may change this gap.", "The remaining notes are on the crystal's structure and ground state.", "r²SCAN can choose the wrong magnetic order, or give one to a crystal that really has none."], "values": {"band_gap_eV": 2.5, "gap_type": "direct", "least_direct_gap_eV": 2.5, "band_gap_with_spin_orbit_eV": null, "sizes_of_the_largest_moments_within_atomic_spheres_μB": {"Ag": 0.66}}, "structure": {"cell": {"a": 4.95, "c": 10.475}, "sites": [["Na", "2a", 0, 0, 0], ["Ag", "2a", 0, 0, 0.3318], ["In", "2a", 0, 0, 0.6641], ["F", "4c", 0.19, 0.19, 0.5124], ["F", "4c", 0.1997, 0.1997, 0.8202], ["F", "4c", 0.2077, 0.2077, 0.1668]], "relaxed_in": "r²SCAN", "starting_structure": "a calculated one from the Alexandria database"}, "ground_state": {"method": "r²SCAN", "program": "dft", "energy_above_hull_meV_per_atom": 36, "band_gap_eV": 0.69, "magnetic_order": "antiferromagnetic"}, "run_times": {"this_property": ["HSE06 single point with band energies (36 atoms, 20 k-points, bands at 6 k-points, spin-polarised): 2.3 min on 32 vCPUs (Intel Xeon)."]}}